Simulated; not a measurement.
{"formula": "Ti5MoNi4", "space_group": "P4/mmm", "property": "electric field gradients and quadrupole couplings", "method": {"name": "r²SCAN", "program": "our DFT code", "known_error": "In our tests on 74 crystals, none a known magnet or with a U, 83 quadrupole couplings lay typically 10% from the measured ones, but small ones can be far off, and in four salts with nearly degenerate d orbitals Fe's Mössbauer splittings were mostly 1.6 to 3 times too large."}, "notes": ["The gradients are for atoms at rest. Vzz is the tensor's principal value of largest size. A coupling is the size of eQVzz/h, for the isotope's tabulated quadrupole moment Q (Stone, IAEA, INDC(NDS)-0833, 2021). A site's number counts its element's sites in the structure's order.", "The gradients are those of the magnetic state, whose order, uneven filling of the orbitals or slight distortion can give a site a gradient or an asymmetry that the structure's symmetry forbids. Where it makes a site's atoms differ, the largest is given. An NQR line leaves out the hyperfine field of that order, which would split it.", "The remaining notes are on the crystal's structure and ground state.", "r²SCAN can give a metal moments that are too large, or that the real one lacks, and can choose the wrong order."], "caution": "Some of these results are doubtful; see the notes after them.", "structure": {"cell": {"a": 3.093, "c": 14.502}, "sites": [["Ti", "1a", 0, 0, 0], ["Ti", "2g", 0, 0, 0.1951], ["Ti", "2g", 0, 0, 0.3961], ["Mo", "1d", 0.5, 0.5, 0.5], ["Ni", "2h", 0.5, 0.5, 0.0978], ["Ni", "2h", 0.5, 0.5, 0.2891]], "relaxed_in": "r²SCAN", "starting_structure": "a calculated one from the Alexandria database"}, "values": {"sites": {"Ti1": {"Vzz_1e21_V_per_m2": 0.22, "asymmetry": 0.0, "Vzz_axis": "along c (towards a neighbouring Ti)", "isotope": "49Ti", "quadrupole_coupling_size_MHz": 1.3, "highest_NQR_line_MHz": 0.278}, "Ti2": {"Vzz_1e21_V_per_m2": 1.15, "asymmetry": 0.0, "Vzz_axis": "along c (towards a neighbouring Ti)", "isotope": "49Ti", "quadrupole_coupling_size_MHz": 6.87, "highest_NQR_line_MHz": 1.47}, "Ti3": {"Vzz_1e21_V_per_m2": 1.22, "asymmetry": 0.0, "Vzz_axis": "along c (towards a neighbouring Ti)", "isotope": "49Ti", "quadrupole_coupling_size_MHz": 7.27, "highest_NQR_line_MHz": 1.56}, "Mo": {"Vzz_1e21_V_per_m2": 8.57, "asymmetry": 0.0, "isotope": "95Mo", "quadrupole_coupling_size_MHz": 4.56, "highest_NQR_line_MHz": 1.37}, "Ni1": {"Vzz_1e21_V_per_m2": 0.76, "asymmetry": 0.0, "isotope": "61Ni", "quadrupole_coupling_size_MHz": 2.98, "highest_NQR_line_MHz": 1.49}, "Ni2": {"Vzz_1e21_V_per_m2": -1.93, "asymmetry": 0.0, "isotope": "61Ni", "quadrupole_coupling_size_MHz": 7.57, "highest_NQR_line_MHz": 3.79}}}, "ground_state": {"method": "r²SCAN", "program": "our DFT code", "energy_above_hull_meV_per_atom": 54, "magnetic_order": "antiferromagnetic"}, "notes_on_the_results": {"notes": ["The gradient at Ni1 and Ni2 is less sure than the known error says. In our repeats of gradients over 0.3 × 10²¹ V/m² that passed our other checks, our DFT code's and VASP's sizes differed by over a quarter at 17 of 48 sites of Ni and 12 of 44 of Ir, against 4% of all others.", "At Mo, Ni1 and Ni2, a coarser mesh of k-points may change the gradient by up to a quarter, or by 0.04 × 10²¹ V/m² where it is small."]}, "run_times": {"this_property": ["Our DFT code, r²SCAN single point with electric field gradients, 2 runs (20 atoms, spin-polarised): 68 s (324 k-points) and 2.0 min (726 k-points) on 16 vCPUs (AMD EPYC)."]}}